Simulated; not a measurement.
{"formula": "Rb3ScNb2O8", "space_group": "P-3m1", "property": "relaxed structure and formation energy", "method": {"name": "r²SCAN", "program": "dft", "known_error": "On oxides and halides in our tests, it missed measured formation enthalpies by 0.07 eV per atom and volumes by 1% on average. Its competing phases and elements may have used any of our builds. Put on one zero, their energies agreed within 0.13 meV per atom in nine of ten, but about one magnetic run in fifty ended in another state."}, "notes": ["A learned potential took the relaxation's first steps, and DFT finished it. No distortion of lower symmetry was looked for, except any that an order of spins or orbitals brings, so the crystal may be unstable against one.", "The hull is built from a list of measured and predicted phases of these elements, in the same method. Most of those were relaxed by a learned potential and then loosely by DFT, which in a few left the potential's cell as it was.", "In our tests the cohesive energies of 22 transition metals missed by 0.4 eV per atom on average, and a compound carries its elements' errors in proportion.", "A label such as Rb1 counts that element's sites, in the structure's order.", "The formation energy is relative to bcc Rb, hcp Sc (ferromagnetic in r²SCAN, unlike the real metal; the moments lower that metal by about 40 meV per Sc atom), bcc Nb and O₂ molecules.", "Our list of phases has no other structure of this formula, so none was compared.", "In a wide-gap oxide of Ti, V, Nb, Ta, Mo or W, the gap in r²SCAN is typically 0 to 15% below the measured edge of absorption, by our tests."], "structure": {"cell": {"a": 6.034, "c": 7.834}, "sites": [["Rb", "1a", 0, 0, 0], ["Rb", "2d", "1/3", "2/3", 0.3111], ["Sc", "1b", 0, 0, 0.5], ["Nb", "2d", "1/3", "2/3", 0.742], ["O", "2d", "1/3", "2/3", 0.9703], ["O", "6i", 0.1652, 0.8348, 0.6591]], "relaxed_in": "r²SCAN", "before_relaxation": {"source": "a calculated one, made by putting other elements into a structure from the Materials Project or the Crystallography Open Database and relaxing it with the learned potential PET-OMat", "space_group": "P-3m1", "cell": {"a": 6.124, "c": 8.011}, "sites": [["Rb", "1a", 0, 0, 0], ["Rb", "2d", "1/3", "2/3", 0.3015], ["Sc", "1b", 0, 0, 0.5], ["Nb", "2d", "1/3", "2/3", 0.7362], ["O", "2d", "1/3", "2/3", 0.9635], ["O", "6i", 0.1647, 0.8353, 0.6562]]}}, "values": {"formation_energy_eV_per_atom": -2.806, "energy_above_hull_meV_per_atom": 18, "cohesive_energy_eV_per_atom": 5.8, "band_gap_eV": 4.48, "gap_is_direct": false, "least_direct_gap_eV": 4.61, "density_g_per_cm3": 4.14, "volume_Å3_per_atom": 17.64, "magnetic_order": "none", "dimensions_of_bonding": 3, "is_polar": false, "nearest_neighbours_Å": {"Nb–O": 1.79, "Sc–O": 2.13, "Rb–O": 2.67}, "neighbours": {"Rb1": "12 O (6 at 3.18 and 6 at 3.49 Å)", "Rb2": "10 O (1 at 2.67, 6 at 3.03 and 3 at 3.24 Å)", "Sc": "6 O at 2.13 Å [ScO₆ octahedron]", "Nb": "4 O (1 at 1.79 and 3 at 1.87 Å) [NbO₄ tetrahedron]", "O1": "1 Nb at 1.79 Å and 4 Rb (1 at 2.67 and 3 at 3.49 Å)", "O2": "1 Nb at 1.87 Å, 1 Sc at 2.13 Å (Nb–O–Sc 164°) and 4 Rb (2 at 3.03, 1 at 3.18 and 1 at 3.24 Å)"}, "shortest_distances_of_other_pairs_Å": {"Rb–Nb": 3.38, "Rb–Sc": 3.79, "Sc–Nb": 3.97}, "lowest_mixture_of_other_formulas": [{"formula": "RbNbO3", "space_group": "P-1", "share_of_atoms": 0.536, "formation_energy_eV_per_atom": -2.728, "structure_is_from": "the Materials Project"}, {"formula": "Rb3NbO4", "space_group": "Pnma", "share_of_atoms": 0.286, "formation_energy_eV_per_atom": -2.359, "structure_is_from": "Alexandria"}, {"formula": "Sc2O3", "space_group": "Ia-3", "share_of_atoms": 0.179, "formation_energy_eV_per_atom": -3.857, "structure_is_from": "the Materials Project"}], "energy_above_that_mixture_meV_per_atom": 18}, "notes_on_the_results": {"notes": ["Through its 6 O, Sc shares corners with 6 Nb. Through its 4 O, Nb shares corners with 3 Sc. That count leaves out Rb.", "No moments survive from a start with parallel spins.", "The band gap is indirect, from M to Γ. The least direct gap lies at a point near k = (0.03, 0, 0.06). Here k is in the reciprocal axes of the conventional cell."]}, "run_times": {"relaxation_and_ground_state": ["r²SCAN single point, 2 runs (14 atoms): 11 s (36 k-points, spin-polarised) and 14 s (144 k-points) on 4 vCPUs (Intel Xeon).", "r²SCAN relaxation (14 atoms, 36 k-points, 5 steps): 21 s on 4 vCPUs (Intel Xeon).", "r²SCAN single point with band energies, 3 runs (14 atoms, 36 k-points): from 7 s (bands at 6 k-points) to 14 s (bands at 38 k-points) on 4 vCPUs (Intel Xeon), summing to 29 s.", "Together these used 5.0 vCPU-minutes."]}}